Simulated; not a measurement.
{"formula": "LaAgAuGe2", "space_group": "I-4m2", "property": "Bader charges", "method": {"name": "r²SCAN, with Bader's analysis of the density", "program": "our DFT code", "known_error": "In our tests on over 100 crystals, our DFT code's and VASP's mean charges of an element differed by 0.01 e in the median, and by about 0.3 e at most, in perchlorates, where our DFT code's match a calculation with all the electrons."}, "notes": ["A Bader charge is not an oxidation state: in a salt it's usually smaller, and in an alloy it also counts how the atoms share the space.", "Our own script averages the atoms' charges, and gives any maximum of the density on a bond between two like atoms of a non-metal or metalloid to those atoms.", "Electrons between the atoms, as in an electride, count as an atom's unless the density has a maximum there.", "The values leave out spin–orbit coupling."], "structure": {"cell": {"a": 4.398, "c": 10.785}, "sites": [["La", "2a", 0, 0, 0], ["Ag", "2c", 0, 0.5, 0.25], ["Au", "2d", 0, 0.5, 0.75], ["Ge", "4e", 0, 0, 0.3859]], "relaxed_in": "r²SCAN", "starting_structure": "a calculated one from the Open Quantum Materials Database"}, "values": {"mean_charges_e": {"La": 1.59, "Ag": -0.19, "Au": -0.76, "Ge": -0.32}, "mean_basin_volumes_Å3": {"La": 22.6, "Ag": 19.1, "Au": 23.3, "Ge": 19.6}}, "ground_state": {"method": "r²SCAN", "program": "our DFT code", "energy_above_hull_meV_per_atom": 0, "magnetic_order": "none"}, "run_times": {"this_property": ["Our DFT code, r²SCAN single point with Bader charges (5 atoms, 864 k-points): 23 s on 4 vCPUs (AMD EPYC)."]}}